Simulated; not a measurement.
{"material": "amorphous SiO₂/largely crystalline HfO₂ with an oxide layer of 75% Sn and 25% Mo", "family": "dipole layers between amorphous silica and largely crystalline hafnia", "design": {"dopant": "Sn", "codopant": "Mo", "share": 25}, "added_cations_1e14_per_cm2": {"Mo": 1.81, "Sn": 5.44}, "method": "Learned potentials made this structure. NEP89 quenched the two films, and PET-MAD relaxed them, and then, with every mass set to 25 u, melted the middle of the stack at 5000 K, held it at 3200 K for 4.5 ps, cooled it to 1400 K in 9 ps and then to 100 K, and relaxed it. r²SCAN at 500 eV (PAW, Γ point, dipole correction) then relaxed it for up to 12 steps, towards 0.12 eV/Å. Atoms tagged 0 stayed where the potentials put them, and those tagged 2 moved as one body. The undoped stacks' and crystalline oxides' values were calculated beforehand in the DFT code, with the same PAW files. A threshold shift is the vacuum step of a blank, which is the same stack with a layer of HfO₂, less this stack's.", "check_against_measurements": "This method missed its check: for six elements, differences between mean shifts were 0.32 V off, where 0.25 was allowed and predicting no change gives 0.44. That supports a large change's direction, and not its size. The other quantities are unchecked. No measured shift was compared for Mo. No measured shift was compared for Sn.", "limits": "There is no silicon channel, gate metal or fixed charge, and the layer was put at the interface by hand. The potentials have no explicit long-range electrostatics. PET-MAD's energies favour large dipoles more than r²SCAN's do, so it probably exaggerates differences between layers. The slab's free faces can set its gap. The melt's height is fixed by an assumed volume for each oxide, which the added thickness mostly repeats.", "note": "This is one small glass. Its step scatters from glass to glass by 0.6 to 1.2 V, depending on the layer, so only the mean of many is a prediction. A state's shares are as the DFT code divides it among the atoms, and another division would give other shares.", "zero_of_the_shifts": "The blank only adds HfO₂ to HfO₂, which should shift nothing, yet its vacuum step lies 0.26 ± 0.05 V from that of the stack with no layer, for an unknown cause. So the zero of these shifts is unsure by about that much, and those from the blank were mostly more negative than the measured ones. This layer's mean shift is negative from the blank and positive from the stack with no layer, so the calculation doesn't show which way it moves a threshold.", "threshold_shift_of_all_cells_V": {"mean": -0.128, "standard_error": 0.074, "cells": 120, "mean_from_the_stack_with_no_layer": 0.146}, "r2SCAN": {"vacuum_step_hafnia_less_silica_eV": -1.834, "slab_gap_eV": 2.771, "highest_filled_state_shares": {"O": 0.96, "Si": 0.04, "Hf": 0.0, "Sn": 0.0, "Mo": 0.0}, "lowest_empty_state_shares": {"O": 0.43, "Si": 0.0, "Hf": 0.04, "Sn": 0.07, "Mo": 0.46}, "threshold_shift_V": 0.012, "largest_force_left_eV_per_angstrom": 0.109, "dopants": {"Mo": {"effective_coordination_number": 3.91, "oxygen_bond_angstrom": 1.766, "share_of_its_oxygens_on_Si": 0.0, "share_of_its_oxygens_on_Hf": 0.5}, "Sn": {"effective_coordination_number": 5.26, "oxygen_bond_angstrom": 2.057, "share_of_its_oxygens_on_Si": 0.36, "share_of_its_oxygens_on_Hf": 0.44}}, "Si_O_Si_bridges": 45, "oxygens_on_one_Si": 7, "O_O_bonds": 0}, "structure_from_the_learned_potentials": {"cell_angstrom": [10.5, 10.5, 30.0], "elements": "O O Si O O O O O O Si Si Si Si O O Si O Si O O O Si Si O O Si O O Si O O O O Si O Si Si O O Si O O O O O O O O Si O O O Si O O O O Si Si Si Si O Si Si O O O O O Si O O Hf O O Hf O Hf Hf O O O Hf Hf O O Hf O Hf O Hf O O O Hf O Hf O O O O O Hf O O O O O O O O O O O O O O O O Hf O O Hf Hf O O O Hf O O Hf Hf O O O Hf O O Hf Hf O Hf Hf Hf Sn O O O O O Sn Mo O O O O Mo O O Sn O O O O O Sn O Sn O Sn", "tags": "11001001010010001110111011101010100111100110100101100101011000010011101021212121212121112222221211111221222211121111211111121122221122221221212211111111111111111111111111", "positions_angstrom": [[7.712, 1.219, 11.938], [4.542, 8.466, 10.107], [0.344, 5.976, 6.389], [9.718, 9.804, 5.577], [4.169, 3.483, 10.849], [4.152, 6.838, 8.076], [7.251, 0.693, 5.462], [8.37, 3.852, 11.482], [0.529, 8.757, 7.696], [7.169, 10.226, 11.532], [0.458, 9.596, 9.068], [3.5, 6.407, 6.649], [5.759, 6.05, 13.267], [6.832, 5.11, 6.939], [0.654, 3.058, 8.12], [5.507, 4.121, 6.807], [7.021, 10.257, 9.93], [9.37, 8.178, 11.248], [8.111, 5.412, 9.358], [6.113, 8.684, 8.081], [0.886, 2.805, 10.756], [5.473, 3.755, 9.91], [7.698, 5.399, 10.951], [4.323, 5.068, 6.192], [3.092, 8.742, 12.222], [1.606, 9.029, 11.583], [6.084, 5.125, 10.582], [5.189, 3.599, 8.315], [0.245, 2.12, 9.412], [5.562, 2.706, 5.935], [8.636, 5.71, 15.333], [8.28, 10.356, 7.665], [3.012, 1.567, 17.051], [6.818, 10.139, 8.348], [4.544, 0.043, 5.545], [0.817, 3.252, 12.352], [3.972, 3.587, 12.474], [5.676, 9.842, 12.082], [9.65, 8.998, 9.858], [5.759, 1.071, 6.099], [3.595, 9.379, 7.696], [5.355, 7.344, 12.41], [6.587, 2.59, 10.083], [9.48, 6.137, 7.318], [2.377, 3.445, 12.783], [8.721, 3.647, 7.669], [3.735, 7.748, 5.687], [1.744, 9.136, 9.97], [0.486, 8.895, 6.062], [9.171, 1.949, 9.817], [0.365, 7.982, 11.913], [1.92, 6.02, 6.866], [4.563, 8.34, 8.5], [8.334, 9.196, 12.043], [1.916, 9.595, 5.617], [10.173, 8.338, 20.715], [0.292, 7.362, 5.492], [4.647, 8.613, 11.707], [7.33, 6.692, 15.857], [8.717, 0.44, 6.193], [3.476, 9.358, 6.067], [0.119, 4.393, 5.91], [10.071, 3.192, 6.904], [7.988, 2.379, 10.817], [9.642, 1.796, 6.192], [0.574, 0.648, 8.692], [1.902, 0.848, 14.616], [1.042, 10.47, 12.045], [4.838, 2.414, 13.175], [8.234, 5.179, 7.806], [8.607, 6.76, 11.25], [5.866, 0.78, 7.695], [6.626, 5.884, 23.012], [4.832, 8.23, 18.791], [4.877, 6.998, 22.721], [8.452, 4.175, 20.186], [6.625, 4.511, 24.484], [2.942, 1.617, 19.17], [1.378, 3.221, 24.112], [6.942, 5.595, 20.698], [3.128, 4.512, 24.483], [6.839, 6.199, 17.3], [8.377, 8.471, 24.108], [3.165, 6.956, 19.239], [1.38, 9.726, 22.525], [3.196, 8.347, 20.729], [6.759, 1.428, 18.989], [8.508, 2.607, 18.597], [3.126, 5.884, 23.009], [3.126, 9.761, 24.484], [10.127, 0.638, 23.008], [10.127, 4.514, 24.484], [3.127, 2.071, 24.538], [6.627, 7.32, 24.537], [10.263, 6.948, 19.215], [1.378, 4.475, 22.528], [10.14, 1.428, 19.17], [4.806, 0.435, 15.142], [10.365, 2.192, 13.168], [4.543, 4.996, 13.099], [1.211, 2.769, 18.865], [8.375, 4.476, 22.529], [8.377, 3.22, 24.111], [3.864, 3.571, 18.39], [10.127, 2.072, 24.536], [3.126, 7.32, 24.534], [4.877, 1.749, 22.721], [10.127, 7.323, 24.536], [1.405, 0.272, 18.968], [4.513, 3.761, 15.678], [4.888, 5.752, 19.241], [8.375, 9.725, 22.524], [9.895, 0.486, 17.1], [10.119, 0.336, 20.868], [10.236, 7.203, 17.012], [10.03, 3.022, 20.656], [8.376, 7.0, 22.72], [3.105, 3.044, 20.669], [6.604, 0.406, 20.854], [4.863, 9.594, 20.38], [9.688, 3.455, 15.739], [8.38, 7.777, 19.049], [8.341, 9.317, 20.497], [6.626, 0.635, 23.011], [1.411, 5.533, 18.804], [3.005, 5.613, 20.86], [10.126, 9.764, 24.477], [1.378, 8.471, 24.108], [4.876, 9.722, 22.527], [1.378, 1.752, 22.721], [10.213, 5.17, 16.75], [1.427, 9.438, 20.467], [4.878, 4.473, 22.526], [6.628, 2.07, 24.537], [6.628, 9.762, 24.483], [4.877, 8.468, 24.11], [6.71, 1.73, 16.745], [8.377, 1.751, 22.72], [3.126, 0.635, 23.012], [1.297, 4.196, 20.38], [1.376, 7.0, 22.719], [4.77, 4.23, 20.449], [10.126, 5.886, 23.012], [4.878, 3.22, 24.11], [9.586, 9.066, 16.141], [6.101, 6.434, 14.806], [6.526, 8.369, 20.685], [1.454, 8.065, 18.934], [2.825, 9.274, 16.449], [10.119, 5.591, 20.824], [8.773, 4.26, 13.757], [3.336, 4.413, 16.866], [0.348, 9.031, 14.669], [7.816, 8.244, 15.853], [8.273, 0.099, 18.978], [9.252, 5.107, 18.474], [3.108, 0.307, 15.805], [8.866, 0.303, 14.766], [3.119, 0.367, 20.863], [0.132, 0.289, 13.74], [3.573, 6.102, 17.081], [7.231, 5.446, 12.774], [6.462, 3.12, 20.077], [4.846, 0.683, 18.935], [0.022, 4.625, 12.875], [6.496, 6.976, 19.131], [1.64, 4.373, 16.305], [5.662, 2.239, 14.954], [7.509, 2.871, 14.506], [8.635, 1.802, 16.096]]}, "structure_after_r2SCAN": {"cell_angstrom": [10.5, 10.5, 30.0], "elements": "O O Si O O O O O O Si Si Si Si O O Si O Si O O O Si Si O O Si O O Si O O O O Si O Si Si O O Si O O O O O O O O Si O O O Si O O O O Si Si Si Si O Si Si O O O O O Si O O Hf O O Hf O Hf Hf O O O Hf Hf O O Hf O Hf O Hf O O O Hf O Hf O O O O O Hf O O O O O O O O O O O O O O O O Hf O O Hf Hf O O O Hf O O Hf Hf O O O Hf O O Hf Hf O Hf Hf Hf Sn O O O O O Sn Mo O O O O Mo O O Sn O O O O O Sn O Sn O Sn", "tags": "11001001010010001110111011101010100111100110100101100101011000010011101021212121212121112222221211111221222211121111211111121122221122221221212211111111111111111111111111", "positions_angstrom": [[7.707, 1.243, 11.94], [4.51, 8.518, 10.097], [0.344, 5.976, 6.389], [9.718, 9.804, 5.577], [4.109, 3.533, 10.775], [4.152, 6.838, 8.076], [7.251, 0.693, 5.462], [8.346, 3.883, 11.47], [0.529, 8.757, 7.696], [7.168, 10.248, 11.528], [0.458, 9.596, 9.068], [3.5, 6.407, 6.649], [5.704, 6.079, 13.185], [6.832, 5.11, 6.939], [0.654, 3.058, 8.12], [5.507, 4.121, 6.807], [7.025, 10.267, 9.929], [9.371, 8.203, 11.245], [8.126, 5.42, 9.356], [6.113, 8.684, 8.081], [0.893, 2.848, 10.714], [5.454, 3.775, 9.895], [7.667, 5.438, 10.928], [4.323, 5.068, 6.192], [3.068, 8.867, 12.226], [1.579, 9.087, 11.569], [6.061, 5.158, 10.529], [5.189, 3.599, 8.315], [0.242, 2.119, 9.401], [5.562, 2.706, 5.935], [8.611, 5.832, 15.172], [8.28, 10.356, 7.665], [2.925, 1.735, 16.844], [6.818, 10.139, 8.348], [4.544, 0.043, 5.545], [0.786, 3.347, 12.282], [3.92, 3.62, 12.392], [5.68, 9.869, 12.086], [9.642, 9.01, 9.85], [5.759, 1.071, 6.099], [3.595, 9.379, 7.696], [5.276, 7.371, 12.348], [6.565, 2.611, 10.106], [9.48, 6.137, 7.318], [2.339, 3.486, 12.75], [8.721, 3.647, 7.669], [3.735, 7.748, 5.687], [1.745, 9.138, 9.96], [0.486, 8.895, 6.062], [9.169, 1.961, 9.825], [0.367, 8.009, 11.903], [1.92, 6.02, 6.866], [4.563, 8.34, 8.5], [8.363, 9.251, 12.053], [1.916, 9.595, 5.617], [10.108, 8.46, 20.502], [0.292, 7.362, 5.492], [4.611, 8.679, 11.692], [7.292, 6.763, 15.714], [8.717, 0.44, 6.193], [3.476, 9.358, 6.067], [0.119, 4.393, 5.91], [10.071, 3.192, 6.904], [7.979, 2.4, 10.812], [9.642, 1.796, 6.192], [0.574, 0.648, 8.692], [1.739, 0.931, 14.472], [0.938, 10.527, 11.944], [4.805, 2.427, 13.032], [8.234, 5.179, 7.806], [8.572, 6.81, 11.23], [5.866, 0.78, 7.695], [6.565, 5.993, 22.779], [4.774, 8.35, 18.553], [4.816, 7.107, 22.488], [8.379, 4.317, 19.931], [6.564, 4.62, 24.251], [2.894, 1.738, 18.961], [1.318, 3.33, 23.879], [6.906, 5.724, 20.474], [3.067, 4.62, 24.25], [6.828, 6.242, 17.161], [8.317, 8.58, 23.875], [3.105, 7.071, 18.996], [1.319, 9.835, 22.292], [3.146, 8.448, 20.496], [6.674, 1.526, 18.75], [8.473, 2.683, 18.175], [3.065, 5.993, 22.777], [3.066, 9.87, 24.251], [10.066, 0.747, 22.775], [10.066, 4.623, 24.252], [3.067, 2.18, 24.306], [6.567, 7.429, 24.304], [10.192, 7.078, 19.005], [1.318, 4.584, 22.295], [10.109, 1.526, 18.927], [4.658, 0.471, 14.973], [10.252, 2.314, 13.058], [4.499, 5.015, 13.028], [1.167, 2.89, 18.659], [8.315, 4.585, 22.296], [8.317, 3.329, 23.879], [3.857, 3.674, 18.22], [10.066, 2.181, 24.303], [3.066, 7.429, 24.302], [4.816, 1.858, 22.489], [10.066, 7.432, 24.303], [1.363, 0.391, 18.754], [4.474, 3.784, 15.501], [4.833, 5.884, 19.062], [8.315, 9.834, 22.291], [9.875, 0.581, 16.949], [10.056, 0.447, 20.63], [10.175, 7.342, 16.83], [9.915, 3.13, 20.375], [8.316, 7.109, 22.488], [3.046, 3.151, 20.469], [6.533, 0.521, 20.627], [4.799, 9.701, 20.154], [9.665, 3.585, 15.558], [8.318, 7.911, 18.833], [8.279, 9.442, 20.276], [6.566, 0.744, 22.778], [1.337, 5.64, 18.539], [2.921, 5.714, 20.609], [10.066, 9.873, 24.245], [1.318, 8.58, 23.875], [4.816, 9.831, 22.294], [1.318, 1.861, 22.488], [10.224, 5.305, 16.559], [1.371, 9.546, 20.245], [4.817, 4.582, 22.293], [6.567, 2.179, 24.305], [6.567, 9.87, 24.25], [4.817, 8.577, 23.877], [6.589, 1.729, 16.576], [8.316, 1.86, 22.487], [3.066, 0.744, 22.779], [1.232, 4.318, 20.15], [1.316, 7.109, 22.486], [4.712, 4.33, 20.214], [10.065, 5.995, 22.779], [4.817, 3.328, 23.877], [9.457, 9.198, 15.991], [6.033, 6.48, 14.717], [6.462, 8.483, 20.464], [1.392, 8.174, 18.731], [2.658, 9.408, 16.34], [10.072, 5.703, 20.598], [8.759, 4.307, 13.658], [3.299, 4.458, 16.663], [0.169, 9.127, 14.489], [7.707, 8.337, 15.725], [8.189, 0.216, 18.754], [9.221, 5.214, 18.254], [2.963, 0.413, 15.642], [8.73, 0.467, 14.703], [3.062, 0.469, 20.641], [-0.052, 0.394, 13.59], [3.575, 6.139, 16.871], [7.18, 5.489, 12.702], [6.448, 3.248, 19.804], [4.775, 0.79, 18.715], [0.012, 4.729, 12.786], [6.436, 7.102, 18.916], [1.613, 4.448, 16.079], [5.618, 2.232, 14.799], [7.433, 3.007, 14.459], [8.568, 1.98, 16.061]]}, "run_times": ["melt and quench of 2 cells with the learned potential PET-MAD, 64 runs (170 atoms): 3,435 to 5,877 s each on 4 vCPUs (AMD EPYC, Intel Xeon).", "r²SCAN relaxation, 128 runs (170 atoms): 149 to 1,060 s each on 16 vCPUs (AMD EPYC, Intel Xeon).", "HSE06 single point, 3 runs (170 atoms): 478 to 799 s each on 16 vCPUs (AMD EPYC, Intel Xeon)."]}